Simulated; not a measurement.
{"step": "CH3CHNH* → CH3CNH* + H*", "face": "Pt(111)", "about": "Part of a network of reactions for the thermal atomic layer deposition of Pt on itself. The slab was cut from the crystal at rev-vdW-DF2's lattice (a = 3.954 Å), and is 6.8 Å thick, with its lowest 50% of atoms held. In rev-vdW-DF2's tests of this slab with Cl, CO and an adatom, a finer k-mesh than the energies' moved an energy of adsorption by up to 0.02 eV (1.5%), a wider cell (where the site was the same) by 0.03 eV (1.7%), and more held layers by 0.04 eV (2.7%), where the percentages are of those energies' mean size.", "method": "Plane-wave PAW DFT in our DFT code. rev-vdW-DF2 made the structures and vibrations, from starts that learned potentials proposed, and r²SCAN+rVV10, optB88-vdW and RPBE are single points on those structures. optB88-vdW is close kin to rev-vdW-DF2, so their agreement shows little, and RPBE has no dispersion, so it binds large fragments too weakly. A star marks what is adsorbed. Each fragment is alone in its cell on a clean face, where a film that grows is crowded and rough. Energies are electronic, with no zero-point energy unless they say so. The slab is Pt76, with its lowest 38 atoms held, in a cell of 1.29 nm² by 25 Å, with a dipole correction. Its k-mesh is 2×2 shifted for structures and 3×3 shifted for energies, which are extrapolated from a Gaussian smearing of 0.2 eV. Each energy had a search for lower electronic states. rev-vdW-DF2's also tested for a magnet, and the other methods have spin only where it found one. Wavenumbers are with the slab held still, so by the reduced mass the stretch of a bond to one of its atoms is too low, by up to about half where that atom is much the lighter. Reactants and products are each at their lowest found, and apart, from runs that aren't among those timed here. Free molecules and solids were relaxed in rev-vdW-DF2 too, in cells and meshes of their own, and each method has one cutoff for them and the slab. Atoms count as bonded within 1.22 times the sum of their covalent radii plus 0.1 Å, and hollows of different stacking aren't told apart.", "search": "The learned potential PET-MAD began 18 scans and 40 guesses with the bonds half made, and refined the lowest, which it also tried at 24 other places. Another learned potential climbed from 32 copies of the lowest tops. DFT tried 3 of the lowest paths, and a lower one may exist. Moves between sites and conformers are taken to be faster than the step. One calculator jumped between all these structures, which is the likely cause of any warning on its trajectory's energy.", "known_errors": ["Against 15 barriers of small molecules on Ru, Rh, Ir and NiAl, derived from measurements (three are those of functionals that match molecular beams, one of them RPBE), the mean absolute error was 0.41 eV (46% of the mean size) in rev-vdW-DF2, 0.50 (55%) in r²SCAN+rVV10, 0.35 (39%) in optB88-vdW and 0.16 (18%) in RPBE. On average rev-vdW-DF2 put the 7 from the gas 0.56 eV (77%) too low, the 5 splittings on the surface 0.29 eV (31%) too low and the 3 recombinations 0.28 eV (22%) too high. In rev-vdW-DF2, 29 differences between them of over 0.2 eV (0.87 on average) were 58% off, and 86% had the right sign. So rev-vdW-DF2 missed our pass mark (0.2 eV and 25%, with differences under 50% off and 85% right in sign). RPBE met it. Trends between faces are barely tested. No measured case had a halogen, a precursor or a large ligand, or was on Mo or a silicide.", "A random 162 steps were searched again on PET-MAD alone, about three times as hard and from another seed. In rev-vdW-DF2 its top was over 0.1 eV lower (about 14% of a typical barrier) in 24, and that much higher in 11. Only 10 of the lower ones were converged saddles that lead to the products, and those were at most 0.5 eV lower.", "As a test of the program alone, VASP made r²SCAN+rVV10 single points on the same structures for 1099 steps of smaller fragments without spin. Its barriers differed from our DFT code's by a mean 0.004 eV (0.6% of their mean size), and by at most 0.03."], "outcome": "The top is a saddle that was converged on DFT's forces, with a negative curvature along its mode. DFT relaxations from its two sides gave the structures before and after it. Those could stop at 0.05 eV/Å, so either may be a shelf and no true minimum.", "top_above_the_reactants_eV": {"rev-vdW-DF2": 0.68, "r²SCAN+rVV10": 0.76, "optB88-vdW": 0.7, "RPBE": 0.59, "range": "0.17 eV, 25% of their mean size (0.08 eV without RPBE)"}, "top_above_the_free_molecule_eV": {"rev-vdW-DF2": -0.82, "r²SCAN+rVV10": -1.09, "optB88-vdW": -0.72, "RPBE": 0.26, "range": "1.35 eV, 187% of their mean size (0.37 eV without RPBE)", "signs": "differ, but only by RPBE's"}, "reaction_energy_eV": {"rev-vdW-DF2": -0.4, "r²SCAN+rVV10": -0.46, "optB88-vdW": -0.36, "RPBE": -0.5, "range": "0.14 eV, 33% of their mean size (0.10 eV without RPBE)", "signs": "agree"}, "rates": {"about": "By transition-state theory, at kT/h over the highest in free energy of the top and the two sides, with no tunnelling, diffusion or count of equivalent paths. Where two fragments meet, a constant is per site, and is to be multiplied by both coverages. The adsorbate's atoms vibrate harmonically on a rigid slab, with imaginary modes and those under 50 cm⁻¹ raised to that, which understates the entropy of what is loosely bound.", "°C": [200, 300, 400], "forward": {"rev-vdW-DF2_zero_point_change_to_the_top_eV": -0.19, "rev-vdW-DF2_prefactor_over_the_top_at_300_°C_per_s": "3.8e+13", "log10_rate_constant_per_s": {"rev-vdW-DF2": [8.3, 9.3, 10.0], "r²SCAN+rVV10": [7.4, 8.6, 9.4], "optB88-vdW": [8.1, 9.1, 9.9], "RPBE": [9.2, 10.1, 10.7], "range": [1.8, 1.5, 1.3], "range_without_RPBE": [0.9, 0.7, 0.6]}}, "backward": {"rev-vdW-DF2_zero_point_change_to_the_top_eV": -0.03, "rev-vdW-DF2_prefactor_over_the_top_at_300_°C_per_s": "6.0e+12", "log10_rate_constant_per_s": {"rev-vdW-DF2": [1.5, 3.5, 4.9], "r²SCAN+rVV10": [0.0, 2.3, 3.9], "optB88-vdW": [1.7, 3.7, 5.1], "RPBE": [1.4, 3.4, 4.9], "range": [1.7, 1.4, 1.2], "range_without_RPBE": [1.7, 1.4, 1.2]}}, "from_the_gas": {"about": "Of an ideal gas that is trapped at every collision, and then either leaves or takes this step, on 15 sites a nm².", "collisions_per_site_and_s_at_10_Pa": [12000.0, 11000.0, 10000.0], "log10_chance_per_collision": {"rev-vdW-DF2": [0.0, 0.0, 0.0], "r²SCAN+rVV10": [0.0, 0.0, 0.0], "optB88-vdW": [0.0, 0.0, 0.0], "RPBE": [-6.4, -6.0, -5.7], "range": [6.4, 6.0, 5.7], "range_without_RPBE": [0.0, 0.0, 0.0]}}}, "in_rev-vdW-DF2": {"apart": {"CH3CHNH*": "C to 1 Pt; N to 2 Pt", "CH3CNH*": "C to 1 Pt; N to 1 Pt", "H*": "H to 3 Pt"}, "along_the_path": {"before": {"eV_against_the_top_on_the_structures_mesh": -0.4, "parting_C5–H6_Å": 1.1, "bonded": "C to 1 Pt; N to 1 Pt"}, "top": {"eV_against_the_top_on_the_structures_mesh": 0.0, "parting_C5–H6_Å": 1.35, "bonded": "C to 1 Pt; H to 1 Pt; N to 1 Pt"}, "after": {"eV_against_the_top_on_the_structures_mesh": -0.96, "parting_C5–H6_Å": 2.97, "bonded": "C to 1 Pt; H to 1 Pt; N to 1 Pt"}}, "at_the_top": {"bonds_to_the_slab_Å": {"C5–Pt(s)": [2.09], "H6–Pt(s)": [1.79], "N7–Pt(s)": [2.0]}, "own_bonds_Å": {"C1–H2": 1.1, "C1–H3": 1.1, "C1–H4": 1.1, "C1–C5": 1.5, "C5–H6": 1.35, "C5–N7": 1.33, "N7–H8": 1.02}, "bader_charge_e": 0.03, "bader_charges_e": {"C1": 0.03, "H2": 0.05, "H3": 0.04, "H4": 0.02, "C5": 0.45, "H6": 0.05, "N7": -1.02, "H8": 0.41}, "work_function_eV": {"clean": 5.95, "with_it": 5.05}, "d_band_centre_of_the_bonded_atoms_when_clean_eV": -2.18, "largest_move_of_a_slab_atom_Å": 0.15, "wavenumbers_cm-1": "766i 88 149 159 194 273 343 480 524 633 794 963 1003 1020 1140 1215 1342 1388 1422 1430 2927 2995 3037 3394", "structure_Å": "C1 0.00 0.00 3.22; H2 -0.73 0.82 3.13; H3 1.00 0.44 3.35; H4 -0.24 -0.61 4.10; C5 -0.01 -0.84 1.97; H6 -1.27 -1.06 1.56; N7 0.59 -2.02 1.92; H8 1.09 -2.40 2.74; Pt(s) 0.25 0.09 0.11; Pt(s) -2.04 -1.59 0.03; Pt(s) 0.61 -2.81 0.07"}}, "notes": ["No barrier was sought between the gas and its adsorbed state."], "run_times": ["a search for a fragment's poses with the learned potential PET-MAD (84 atoms): 382 s on 16 vCPUs (AMD EPYC).", "a search for a step's saddles with the learned potential PET-MAD (84 atoms): 948 s on 16 vCPUs (Intel Xeon).", "rev-vdW-DF2 search for a saddle and its ends in our DFT code, with the learned potential PET-MAD choosing the steps (84 atoms): 1,023 s on 16 vCPUs (AMD EPYC).", "rev-vdW-DF2 relaxation of a slab in our DFT code (76 atoms): 85 s on 16 vCPUs (Intel Xeon).", "rev-vdW-DF2 single point on a slab in our DFT code, with a search for lower electronic states, 3 runs (76 to 84 atoms): 26 to 527 s each on 16 vCPUs (AMD EPYC).", "r²SCAN+rVV10 single point on a slab in our DFT code, with a search for lower electronic states, 2 runs (76 to 84 atoms): 201 to 319 s each on 16 vCPUs (AMD EPYC).", "optB88-vdW single point on a slab in our DFT code, with a search for lower electronic states, 2 runs (76 to 84 atoms): 106 to 206 s each on 16 vCPUs (AMD EPYC, Intel Xeon).", "RPBE single point on a slab in our DFT code, with a search for lower electronic states, 2 runs (76 to 84 atoms): 77 to 88 s each on 16 vCPUs (Intel Xeon).", "searches for saddles and their ends with a learned potential, and not DFT (84 atoms): 21 s on one shared H100.", "rev-vdW-DF2 force constants of an adsorbate by finite differences in our DFT code, 2 runs (84 atoms): 645 to 675 s each on 16 vCPUs (AMD EPYC, Intel Xeon)."]}